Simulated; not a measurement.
{"formula": "CuAl3P2Se2", "space_group": "P-4m2", "property": "electronic permittivity and Born charges", "method": {"name": "HSE06 perturbation theory, with the ions held, on the structure from r²SCAN", "program": "dft", "known_error": "In our tests of HSE06 on 19 crystals without moments, the electronic permittivity was typically 2% from the measured one, and at worst 35% too low."}, "notes": ["The indices and the reflectance, at normal incidence, hold well below the gap and above the vibrations, and the polarisability is by Clausius and Mossotti's relation. A single permittivity is a mean over directions, and the single index and the reflectance follow from the mean electronic permittivity. The principal indices are listed lowest first, and the birefringence is their spread.", "Tensors have x along a and y in the plane of a and b, and a Born tensor is that of the atom at its site's listed position, with a row for each direction of the field. An element's sites are numbered in the structure's order.", "The structure's stability wasn't tested in HSE06.", "The remaining notes are on the crystal's structure and ground state.", "r²SCAN puts Cu's and Ag's filled d levels too high, so such a compound's gap is typically 0.6 to 1.1 eV too narrow, and can close."], "caution": "Some of these results are doubtful; see the notes after them.", "structure": {"cell": {"a": 3.89, "c": 11.131}, "sites": [["Cu", "1a", 0, 0, 0], ["Al", "1d", 0, 0, 0.5], ["Al", "2f", 0.5, 0.5, 0.2558], ["P", "2g", 0, 0.5, 0.3773], ["Se", "2g", 0, 0.5, 0.8729]], "relaxed_in": "r²SCAN", "starting_structure": "a calculated one, made by putting other elements into a structure from the Materials Project or the Crystallography Open Database and relaxing it with the learned potential PET-OMat"}, "values": {"electronic_permittivity": 6.74, "refractive_index": 2.6, "principal_refractive_indices": [2.585, 2.585, 2.615], "birefringence": 0.03, "reflectance_below_the_gap": 0.197, "electronic_polarisability_Å3_per_formula_unit": 26.4, "electronic_permittivity_tensor": [[6.68, 0, 0], [0, 6.68, 0], [0, 0, 6.84]], "born_charges_e": [{"site": "Cu", "mean": 0.86, "tensor": [[0.8, 0, 0], [0, 0.8, 0], [0, 0, 0.99]]}, {"site": "Al1", "mean": 2.19, "tensor": [[2.24, 0, 0], [0, 2.24, 0], [0, 0, 2.09]]}, {"site": "Al2", "mean": 2.4, "tensor": [[2.43, 0, 0], [0, 2.53, 0], [0, 0, 2.25]]}, {"site": "P", "mean": -2.2, "tensor": [[-2.33, 0, 0], [0, -2.19, 0], [0, 0, -2.09]]}, {"site": "Se", "mean": -1.73, "tensor": [[-2.21, 0, 0], [0, -1.26, 0], [0, 0, -1.71]]}]}, "ground_state": {"method": "r²SCAN", "program": "dft", "energy_above_hull_meV_per_atom": 6, "magnetic_order": "none"}, "notes_on_the_results": {"notes": ["Where the gap without exact exchange is narrow or closed, as it is here, HSE06's electronic permittivity can be far off."]}, "run_times": {"this_property": ["HSE06 single point (8 atoms, 50 k-points): 24 s on 16 vCPUs (AMD EPYC).", "HSE06 DFPT permittivity and Born charges with their ground state, 2 runs (8 atoms): 3.4 min (50 k-points) and 24 min (200 k-points) on 16 vCPUs.", "Together these used 7.4 vCPU-hours."]}}